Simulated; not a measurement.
{"film": "amorphous InGaZnO₄", "defect": "one H in an oxygen vacancy", "method": "Plane-wave PAW DFT in VASP 6.6.1, with the potentials In_d, Ga_d_GW, Zn, O and H, at 450 eV, in a periodic amorphous cell of about 72 metal atoms, made self-consistent at the one k-point (¼, ¼, ¼). Each run begins with a rough one in PBEsol, which in a charged cell gives a BRMIX warning, as it starts from neutral atoms. Every run is a single point at a structure that r²SCAN relaxed in our DFT code, in a cell that a learned potential had quenched. A defect's structure is a minimum from a search about one site. It needn't be the lowest there, nor its charge the stable one. The cell has one defect for about 100 O, and a uniform background cancels any charge. Its O are matched to the perfect film's by the least movement, which also names any vacant site, and a distance from the defect is from the nearest of that site and its H. r²SCAN and LAK are meta-GGAs, and HSE06 is a screened hybrid. A shift is a core electron's binding energy, as XPS sees it, less its element's mean in the perfect cell. An initial-state shift has no hole, and is that of the depth of r²SCAN's 1s level, for the metals too. A shift with the hole comes from the cost in total energy of taking an electron from one atom's O 1s, In 3d, Ga 2p or Zn 2p shell and out of the cell, while the valence electrons relax, without spin, and the atoms and the other core electrons are held. That cost less the 1s level's depth is set against its mean over eight O, or two atoms of that metal, drawn at random from the perfect cell, and the difference is added to the initial-state shift. A defect's cell is aligned with the perfect one on the levels of the half of the atoms that lie furthest from the defect. The atoms described are any hydroxyl's O, the nearest metal to any H on metal and, where electrons are trapped, the nearby metal or pair of metals whose spheres gain most s electrons in r²SCAN. Beside an H, those must also match the metals that hold the electrons in our DFT code. If that leaves no O or no metal, the most changed one is added, which is that within 4 Å whose 1s level the defect moves most, up or down. In, Ga and Zn count as bonded to O within 2.65, 2.35 and 2.5 Å, and to H within 2.45, 2.2 and 2.25, and H to O within 1.3.", "film's_making": "The film is modelled by 8 cubic, periodic and stoichiometric cells of 168 atoms, with no surface and no hydrogen of their own. A learned potential cooled each from a melt, at 10 K/ps from 1,900 to 700 K, at no pressure. r²SCAN relaxed the cells to zero pressure, though a cube keeps a shear stress of about 1 GPa, and aged them: it put a vacancy (neutral, and +2) or a proton at each O, or a hydride beside each metal atom, relaxed, undid that and relaxed again, and kept any form that was over 0.04 eV lower with no O–O or metal–metal bond. A wider search can still find lower ones. A sputtered or ALD film isn't made so, and its structure may differ.", "known_errors": "An initial-state shift can have the wrong sign beside a defect: in our first 450 or so defects, r²SCAN's hole added 0.4 to 1.0 eV at a hydroxyl, and took 0.3 to 1.0 eV from a metal with trapped electrons, 0.2 ± 0.1 from a hydride's metal and 0.1 ± 0.2 from an O beside a vacancy. Beside a charged defect that was alone, with no free carriers, the shifts would be roughly 0.2 eV higher for each positive charge and lower for each negative one, which can be 100% of them, and that isn't added. The few drawn atoms leave the zero of the shifts with a hole unsure by about 0.04 eV, or 8% of a shift of 0.5 eV. In five defects' cells, a cutoff of 600 eV or four k-points moved r²SCAN's shifts by at most 0.01 eV, or 2% of their mean size. Between gases, such shifts were within about 5% of those of PySCF with all electrons, though each metal had only two or three gases. No larger cell was tried, and no second code has repeated a film.", "lab_check": "Against hydroxyls' measured O 1s shifts in eight crystalline hydroxides and oxyhydroxides, r²SCAN's were 14% (0.16 eV) off on average, mostly too small, which passes our bar of 25%. LAK's and HSE06's were 12% off. In amorphous InGaZnO₄, ZnGa₂O₄ and ZnAl₂O₄, seven separations of O 1s from a metal's line, less the same in that metal's own oxide, were 92% (0.23 eV) off in r²SCAN, which misses that bar, though the sources themselves scatter by 0.1 to 0.3 eV. The shifts of metal–metal bonds in GaSe and InSe had the right sign and were 33% too small, but are too few for a test. No shift at a vacancy or a hydride was checked.", "series": "XPS shifts: single H atoms in oxygen vacancies in amorphous InGaZnO₄", "cell": {"name": "cell 8, site 114", "atoms_with_no_defect": "In24 Ga24 Zn24 O96", "side_Å": 12.92, "film's_density_g/cm³": 5.84}, "charge": "+1", "hydrogen_is": "H on metal", "metals_about_the_vacant_site_in_the_perfect_film": "Ga2Zn", "atoms_within_4_Å_of_the_defect_or_described_below,_by_their_numbers_in_this_cell,_xyz_in_Å": "the vacant site: -0.12 -0.03 0.12; H 167: 0.00 0.00 0.00; Ga 39: 1.51 0.58 0.31; Zn 55: -0.99 0.40 -1.39; O 162: 2.67 -0.68 -0.39; O 81: 1.56 2.34 -0.27; Ga 34: -2.28 1.50 1.30; O 147: -2.34 1.69 -0.56; O 78: -2.25 -0.96 -1.73; O 145: -0.90 2.00 2.28; O 137: 2.07 1.10 2.00; O 161: 0.49 -3.07 0.71; O 151: -0.46 1.76 -2.62; O 142: -3.00 -0.11 1.53; O 116: 0.92 -1.43 3.42; O 135: 0.18 -1.93 -3.20; Zn 49: 0.84 1.81 3.29; Ga 32: -1.49 -2.42 -2.59; In 7: 1.60 2.58 -2.38; In 20: -3.90 -0.82 -0.20; Ga 46: 0.44 -3.01 2.58; In 2: 2.78 -2.78 0.35", "about_this_form": ["A wider search in r²SCAN has since found a lower form at this site and charge."], "atoms": [{"line": "O 1s of atom 145", "is": "the most changed O within 4 Å", "neighbours_(and_how_many_O_each_metal_has)": "Ga at 1.77 Å (4 O), Ga at 1.85 Å (4 O), Zn at 2.01 Å (4 O)", "from_the_defect_Å": 3.07, "in_the_perfect_film": "Ga at 1.78 Å (4 O), Ga at 1.86 Å (5 O), Zn at 1.98 Å (4 O)", "moved_from_there_Å": 0.21, "initial-state_shift_in_r²SCAN_eV": 0.43, "of_which_the_change_from_the_perfect_film_eV": 0.39, "shift_with_the_hole_eV": {"r²SCAN": 0.69, "LAK": 0.73, "HSE06": 0.69}}, {"line": "Ga 2p of atom 39", "is": "the nearest metal to an H on metal", "neighbours": "O at 1.85, 1.85 and 1.85 Å; H at 1.65 Å; nearest metal Zn at 3.03 Å", "from_the_defect_Å": 1.65, "in_the_perfect_film": "O at 1.83, 1.84, 1.85 and 1.86 Å; nearest metal Ga at 3.07 Å", "moved_from_there_Å": 0.09, "initial-state_shift_in_r²SCAN_eV": 0.68, "of_which_the_change_from_the_perfect_film_eV": 0.57, "shift_with_the_hole_eV": {"r²SCAN": 0.56, "LAK": 0.53, "HSE06": 0.59}}], "other_atoms_within_4_Å": {"columns": "the atom (and its neighbours), its distance from the defect in Å, its initial-state shift in r²SCAN, and the change in that from the perfect film, in eV", "rows": ["Zn 55 (3 O and 1 H, was 4 O) 1.75 0.93 0.58", "O 162 (InGa2) 2.78 0.35 0.04", "O 81 (In2Ga) 2.82 0.00 0.12", "Ga 34 (4 O) 2.90 0.34 0.42", "O 147 (InGa2Zn) 2.90 0.69 0.36", "O 78 (In2GaZn) 2.98 0.31 0.07", "O 137 (InGa2Zn) 3.08 0.65 0.12", "O 161 (InGa2) 3.15 0.43 0.08", "O 151 (In3Zn) 3.19 0.38 0.08", "O 142 (InGaZn) 3.21 0.08 0.26", "O 116 (Ga2Zn) 3.72 0.27 -0.03", "O 135 (Ga2Zn) 3.74 0.54 -0.15", "Zn 49 (4 O) 3.79 0.37 0.22", "Ga 32 (4 O) 3.85 0.14 -0.06", "In 7 (6 O) 3.86 -0.19 -0.02", "In 20 (6 O) 3.88 -0.13 0.04", "Ga 46 (4 O) 3.90 -0.04 -0.01", "In 2 (6 O) 3.95 0.30 -0.01"]}, "initial-state_shifts_in_r²SCAN_of_the_cell's_95_O": {"mean_change_from_the_perfect_film_of_the_11_within_4_Å_eV": 0.12, "greatest_eV": {"here": 0.98, "at_the_same_sites_in_the_perfect_film": 0.99}, "number_over_+0.8_eV": {"here": 2, "at_the_same_sites_in_the_perfect_film": 1}}, "rough_addition_to_the_shifts_beside_the_defect_if_it_were_alone,_with_no_background_or_free_carriers,_as_a_point_charge_in_the_film's_calculated_static_permittivity_eV": 0.2, "mean_seconds_for_one_hole_on_16_vCPUs,_with_the_last_two_starting_from_r²SCAN's_orbitals": {"the start in PBEsol": 216, "r²SCAN": 352, "LAK": 402, "HSE06": 2142}, "run_times": ["r²SCAN ground state, with core levels and field gradients, in VASP, 2 runs (168 atoms): 492 to 833 s each on 16 vCPUs (AMD EPYC).", "single points with a core hole in r²SCAN, then LAK, then HSE06, in VASP, 2 runs (168 atoms): 2,538 to 3,688 s each on 16 vCPUs (Intel Xeon).", "LAK ground state, with core levels and field gradients, in VASP (168 atoms): 804 s on 16 vCPUs (AMD EPYC).", "HSE06 ground state, with core levels and field gradients, in VASP (168 atoms): 3,594 s on 16 vCPUs (AMD EPYC)."]}